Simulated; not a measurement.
{"formula": "UNiRuPt", "space_group": "Pmmm", "property": "relaxed structure and formation energy", "method": {"name": "r²SCAN", "program": "dft", "known_error": "On compounds of Pa to Cm in our tests, with or without rVV10, it missed over 50 measured formation enthalpies by 0.07 to 0.08 eV per atom and 147 volumes by 2.2% on average. Its competing phases and elements may have used any of our builds. Put on one zero, their energies agreed within 0.13 meV per atom in nine of ten, but about one magnetic run in fifty ended in another state."}, "notes": ["A learned potential took the relaxation's first steps, and DFT finished it. No distortion of lower symmetry was looked for, except any that an order of spins or orbitals brings, so the crystal may be unstable against one.", "The values with spin–orbit coupling rest on a further run, with no atom moved and the spins started along c. All the others leave it out. With Pa to Cm we haven't tested the coupling's effect on the formation energy against measurement, and it can differ much between functionals and between programs.", "The hull is built from a list of measured and predicted phases of these elements, in the same method. Most of those were relaxed by a learned potential and then loosely by DFT, which in a few left the potential's cell as it was.", "In our tests the cohesive energies of 22 transition metals missed by 0.4 eV per atom on average, and a compound carries its elements' errors in proportion.", "In our tests the cohesive energies of Th to Cm missed by up to 1 eV per atom.", "The states at the Fermi level are averaged over about 0.1 eV.", "Our list of phases has no other structure of this formula, so none was compared.", "A partly filled 5f shell has several states in r²SCAN, and a calculation can end in one that is up to 0.1 eV per atom above the lowest, with another gap and another ranking of the magnetic orders. In our tests, r²SCAN's volumes for metals with moments on uranium ran from 4% too small to 7% too large.", "The moments on uranium are the spins alone, without the orbital moment, which opposes the spin and is usually as large or larger. The real moments on uranium, and their order, may be quite different, and in many such metals they vanish.", "Uranium has no stable isotope, so this crystal is radioactive.", "DFT can miss strong correlation in the 5f bands of uranium, so the real states at the Fermi level may be quite different."], "caution": "Some of these results are doubtful; see the notes after them.", "values": {"formation_energy_eV_per_atom": -0.52, "energy_above_hull_meV_per_atom": 31, "cohesive_energy_eV_per_atom": 6.04, "band_gap_eV": 0.0, "states_at_fermi_level_per_eV_per_atom": 0.85, "unenhanced_sommerfeld_coefficient_mJ_per_K2_per_mol_of_atoms": 2.01, "density_g_per_cm3": 15.83, "volume_Å3_per_atom": 15.54, "magnetic_order": "ferromagnetic", "kind_of_order_is_decided_in_this_method": false, "net_moment_μB_per_formula_unit": 0.34, "formation_energy_with_spin_orbit_eV_per_atom": -0.58, "band_gap_with_spin_orbit_eV": 0.0, "states_at_fermi_level_with_spin_orbit_per_eV_per_atom": 0.4, "dimensions_of_bonding": 3, "is_polar": false, "nearest_neighbours_Å": {"Ni–Pt": 2.72, "U–Ru": 2.72}, "neighbours": {"U": "4 Ru at 2.72 Å, 4 Ni at 2.84 Å and 4 Pt at 2.86 Å [cuboctahedron]", "Ni": "4 Pt at 2.72 Å, 4 U at 2.84 Å and 4 Ru at 2.86 Å [cuboctahedron]", "Ru": "4 U at 2.72 Å, 4 Pt at 2.84 Å and 4 Ni at 2.86 Å [cuboctahedron]", "Pt": "4 Ni at 2.72 Å, 4 Ru at 2.84 Å and 4 U at 2.86 Å [cuboctahedron]"}, "shortest_distances_of_other_pairs_Å": {"U–U": 3.82, "Ni–Ni": 3.82, "Ru–Ru": 3.82, "Pt–Pt": 3.82}, "lowest_mixture_of_other_formulas": [{"formula": "UNiRu2", "space_group": "P4/mmm", "share_of_atoms": 0.333, "formation_energy_eV_per_atom": -0.349, "structure_is_from": "Alexandria"}, {"formula": "UPt2", "space_group": "I4/mmm", "share_of_atoms": 0.25, "formation_energy_eV_per_atom": -0.963, "structure_is_by_analogy": true}, {"formula": "UNi4Pt", "space_group": "F-43m", "share_of_atoms": 0.25, "formation_energy_eV_per_atom": -0.401, "structure_is_from": "OQMD"}, {"formula": "URu2Pt", "space_group": "P4/mmm", "share_of_atoms": 0.167, "formation_energy_eV_per_atom": -0.56, "structure_is_from": "OQMD"}], "energy_above_that_mixture_meV_per_atom": 31}, "structure": {"cell": {"a": 3.818, "b": 3.88, "c": 4.197}, "sites": [["U", "1a", 0, 0, 0], ["Ni", "1d", 0.5, 0, 0.5], ["Ru", "1f", 0.5, 0.5, 0], ["Pt", "1g", 0, 0.5, 0.5]], "relaxed_in": "r²SCAN", "before_relaxation": {"source": "a calculated one from the Alexandria database", "space_group": "Pmmm", "cell": {"a": 3.848, "b": 3.91, "c": 4.219}, "sites": [["U", "1a", 0, 0, 0], ["Ni", "1d", 0.5, 0, 0.5], ["Ru", "1f", 0.5, 0.5, 0], ["Pt", "1g", 0, 0.5, 0.5]]}}, "notes_on_the_results": {"notes": ["The formation energy is relative to α-U, ferromagnetic fcc Ni, hcp Ru and fcc Pt.", "The UPt₂ in the mixture lies 45 meV per atom below a measured form, which is in space group Cmcm (COD 2310212).", "The magnetic order is undecided, since the lowest states are too close to rank with confidence. DFT often gives a metal weak moments that the real one lacks, so this one's may not be real.", "Spin–orbit coupling's change in the states at the Fermi level is so large that it may come from a sharp peak in the density of states, and is then unreliable.", "The moments vanish in a run with spin–orbit coupling, so the magnetic order that is given may exist only without it."]}, "run_times": {"relaxation_and_ground_state": ["The learned potential PET-OMat, first guess at the structure, which DFT may not use (4 atoms): 10 s on 4 vCPUs (AMD EPYC).", "r²SCAN single point, 7 runs (4 atoms): from 6 s (504 k-points, light settings) to 32 s (504 k-points, spin-polarised, light settings) on 4 vCPUs (Intel Xeon), summing to 2.3 min.", "r²SCAN relaxation, 3 runs (4 atoms): from 63 s (588 k-points, spin-polarised, 5 steps) to 1.8 min (3,168 k-points, 6 steps) on 16 vCPUs, summing to 4.4 min.", "r²SCAN relaxation (4 atoms, 588 k-points, 5 steps): 54 s on 4 vCPUs (Intel Xeon).", "r²SCAN single point, 8 runs (8 atoms, spin-polarised, light settings): from 49 s (252 k-points) to 8.3 min (288 k-points) on 4 vCPUs (Intel Xeon), summing to 24 min.", "r²SCAN single point with band energies (4 atoms, 3,168 k-points, bands at 530 k-points, spin-polarised): 40 s on 16 vCPUs (Intel Xeon).", "r²SCAN single point with density of states (4 atoms, 2,662 k-points, spin-polarised): 33 s on 16 vCPUs (Intel Xeon).", "r²SCAN+SOC single point with density of states, 2 runs (4 atoms, 2,662 k-points): 50 s to 1.8 min each on 16 vCPUs (Intel Xeon).", "r²SCAN+SOC single point with density of states (4 atoms, 2,662 k-points): 16 min on 16 vCPUs (Intel Xeon).", "Together these used 8.2 vCPU-hours."]}}